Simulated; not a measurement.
{"formula": "Ba2Au3InSn4", "space_group": "P-4m2", "property": "electron–phonon coupling and superconductivity", "method": {"name": "An attempt at harmonic phonons and their coupling to the electrons by linear response in r²SCAN, without spin–orbit coupling", "program": "dft", "known_error": "In our tests, several metals that have been made had an imaginary phonon in PBEsol, and of the 48 that didn't, three had one in r²SCAN."}, "structure": {"cell": {"a": 4.816, "c": 11.661}, "sites": [["Ba", "2g", 0, 0.5, 0.2515], ["Au", "1a", 0, 0, 0], ["Au", "2g", 0, 0.5, 0.6272], ["In", "1b", 0.5, 0.5, 0], ["Sn", "1c", 0.5, 0.5, 0.5], ["Sn", "1d", 0, 0, 0.5], ["Sn", "2g", 0, 0.5, 0.8614]], "relaxed_in": "r²SCAN", "starting_structure": "a calculated one from the Alexandria database"}, "values": {"electron_phonon_coupling_lambda": null, "superconducting_temperature_K": null}, "ground_state": {"method": "r²SCAN", "program": "dft", "energy_above_hull_meV_per_atom": 3, "magnetic_order": "none"}, "notes_on_the_results": {"notes": ["No value is given. In r²SCAN it has an imaginary harmonic phonon, of 2.7i meV at Γ. The crystal may distort, or be held by its atoms' own motion, or the functional may be wrong. A mode this small can also come from too few k-points. Over the two modes of that frequency, Sn has 49% of the atoms' mean square displacement, In 24% and Au 23%. That displacement is 100% in the plane of a and b. Of the mean square motion between Sn and its nearest neighbours (Au and In), nearly all is across the bonds. Spin–orbit coupling is left out, which may matter with Au."]}, "run_times": {"this_property": ["r²SCAN single point, 2 runs (10 atoms): 16 s (32 k-points) and 38 s (300 k-points) on 4 vCPUs (Intel Xeon).", "r²SCAN relaxation (10 atoms, 144 k-points, 2 steps): 10 s on 16 vCPUs (Intel Xeon).", "r²SCAN DFPT electron–phonon coupling with its ground state, Boltzmann resistivity and Eliashberg equations, stopped early after an imaginary phonon (10 atoms, 243 k-points, 9-point q-mesh): 6.1 min on 60 vCPUs (Intel Xeon).", "Together these used 6.2 vCPU-hours."]}}